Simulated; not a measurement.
{"formula": "CoPt3", "space_group": "Pmmm", "property": "Bader charges", "method": {"name": "r²SCAN, with Bader's analysis of the density", "program": "our DFT code", "known_error": "In our tests on over 100 crystals, our DFT code's and VASP's mean charges of an element differed by 0.01 e in the median, and by about 0.3 e at most, in perchlorates, where our DFT code's match a calculation with all the electrons."}, "notes": ["Sites are numbered by element in the order of the structure's list, and are given only where an element's atoms differ by 0.05 e or more.", "A Bader charge is not an oxidation state: in a salt it's usually smaller, and in an alloy it also counts how the atoms share the space.", "Our own script averages the atoms' charges, and gives any maximum of the density on a bond between two like atoms of a non-metal or metalloid to those atoms.", "Electrons between the atoms, as in an electride, count as an atom's unless the density has a maximum there.", "The values leave out spin–orbit coupling.", "The remaining notes are on the crystal's structure and ground state.", "r²SCAN puts the magnetic metals Cr, Fe and Co too low in energy beside many of their compounds, so one that has been made can seem unstable, most of all where that element is among its competing phases.", "r²SCAN can give a metal moments that are too large, or that the real one lacks, and can choose the wrong order."], "values": {"mean_charges_e": {"Co": 0.68, "Pt": -0.23}, "charges_of_unlike_sites_e": {"Pt1": -0.13, "Pt2": -0.28}, "mean_basin_volumes_Å3": {"Co": 10.1, "Pt": 15.9}}, "structure": {"cell": {"a": 2.719, "b": 3.862, "c": 5.502}, "sites": [["Co", "1a", 0, 0, 0], ["Pt", "1c", 0, 0, 0.5], ["Pt", "2t", 0.5, 0.5, 0.2396]], "relaxed_in": "r²SCAN", "starting_structure": "a calculated one from the Alexandria database"}, "ground_state": {"method": "r²SCAN", "program": "our DFT code", "energy_above_hull_meV_per_atom": 54, "magnetic_order": "ferromagnetic"}, "notes_on_the_results": {"notes": ["The remaining notes are on the crystal's structure and ground state.", "The crystal lies 54 meV per atom above another structure of this formula, a measured one (COD 1524398) in space group Pm-3m."]}, "run_times": {"this_property": ["Our DFT code, r²SCAN single point with Bader charges (4 atoms, 3,456 k-points, spin-polarised): 37 s on 16 vCPUs (AMD EPYC)."]}}